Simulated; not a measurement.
{"formula": "RbGe3As3", "space_group": "Pnma", "property": "point defect", "of": {"defect": "C on As's site", "site": ["As", "4c", 0.0409, 0.25, 0.8663]}, "method": {"name": "r²SCAN+rVV10 supercell at one k-point, searched from several starting structures in PBEsol, corrected for its size, and set against HSE06's band edges", "program": "VASP 6.6.1, with our DFT code for the band edges and the permittivity, and pydefect 0.10.1 for the correction", "known_error": "Twenty-four acceptors' levels were 0.26 eV from measured ones on average, and mostly too deep; formation energies were 0.5 eV off for Schottky and Frenkel pairs, nearly all in halides, and a like calculation of neutral oxygen vacancies was 0.8 eV off."}, "notes": ["Only the nearest neighbours are listed, so longer bonds may be left out."], "caution": "Some of these results are doubtful; see the notes after them.", "structure": {"cell": {"a": 9.999, "b": 3.823, "c": 19.118}, "sites": [["Rb", "4c", 0.2265, 0.25, 0.0424], ["Ge", "4c", 0.0181, 0.25, 0.6336], ["Ge", "4c", 0.311, 0.25, 0.342], ["Ge", "4c", 0.4117, 0.25, 0.7446], ["As", "4c", 0.0409, 0.25, 0.8663], ["As", "4c", 0.1156, 0.25, 0.4164], ["As", "4c", 0.2406, 0.25, 0.2209]], "relaxed_in": "r²SCAN+rVV10", "starting_structure": "a calculated one from the Materials Project"}, "values": {"host_band_gap_eV": 1.22, "stable_charges": [0, -1], "transition_levels": [{"charges": "0/-1", "above_valence_band_eV": 0.06, "below_conduction_band_eV": 1.16, "kind": "shallow acceptor"}], "formation_energy_with_fermi_level_at_valence_band_top_eV": {"0": 2.96, "-1": 3.02}, "formation_energy_with_fermi_level_in_mid_gap_eV": 2.41, "growth_for_these_energies": {"favours_the_defect": "most", "chemical_potentials_from_elements_at_0_K_eV": {"C": 0.0, "As": -0.16}, "in_equilibrium_with": ["elemental C", "elemental Ge", "solid Rb₂Ge₃As₃ (structure by analogy)"]}}, "ground_state": {"method": "r²SCAN+rVV10", "program": "our DFT code", "energy_above_hull_meV_per_atom": 0, "magnetic_order": "none"}, "notes_on_the_results": {"notes": ["Charges from +1 to −1 were calculated, in a supercell of 84 atoms whose images lie 10.0 Å apart. There, at one mean-value k-point, away from Γ, VASP relaxed twelve defect structures with PBEsol, and then, with r²SCAN+rVV10, the best at each charge that the defect held. A relaxation stops, often at its first step in the second functional, once it is predicted to gain under 4 meV more in the first or 8 meV in the second, and that gain is counted. One that runs out of steps may have up to 50 meV left. The size correction (after Kumagai and Oba) uses a static permittivity of 9.3 to 14.5 by axis. Of three sites it is on the one that is lowest at a charge of −1, by 0.11 and 0.16 eV in PBEsol. Its other charges were started only there, and on another site its levels may differ.", "Aligned by the mean electrostatic potential, HSE06's valence-band top lies 0.09 eV below r²SCAN+rVV10's, and its conduction-band bottom 0.19 eV above r²SCAN+rVV10's, whose gap is 0.94 eV with the supercell's settings. Unless it is said below, a deep level stays put while those edges move, so its depth changes by that edge's shift.", "The level (0/−1) is shallow: no deeper state of its hole was found by a search that began in PBEsol, and a hydrogen-like model with a calculated band mass of 0.65 free-electron masses binds it by roughly 0.06 eV.", "At a charge of −1, it has 3 Ge at 1.98 to 2.01 Å, where As had 3 Ge at 2.47 Å, and lies 0.4 Å off the site.", "With the Fermi level at the valence-band top, the formation energy is 5.56 eV at a charge of +1. By these runs that charge is never stable, and in a larger cell the defect may not keep it.", "The remaining notes are on the crystal's structure and ground state.", "At its size, the gap in r²SCAN+rVV10 is typically 20 to 40% too narrow, by our tests, and can be under half the real one."]}, "run_times": {"this_property": ["Our DFT code, r²SCAN single point (28 atoms, 12 k-points): 31 s on 4 vCPUs (Intel Xeon Platinum 8488C).", "Our DFT code, r²SCAN single point (28 atoms, 72 k-points): 12 s on 16 vCPUs (AMD EPYC).", "Our DFT code, r²SCAN single point with band energies, 2 runs (28 atoms): 16 s (32 k-points, bands at 4 k-points) and 25 s (12 k-points, bands at 46 k-points) on 16 vCPUs (AMD EPYC).", "Our DFT code, r²SCAN single point with band energies, 2 runs (28 atoms, 12 k-points): 27 s (bands at 15 k-points) and 34 s (bands at 7 k-points) on 4 vCPUs (Intel Xeon 6975P-C).", "Our DFT code, HSE06 single point with band energies (28 atoms, 18 k-points, bands at 4 k-points): 6.1 min on 32 vCPUs (AMD EPYC).", "Our DFT code, r²SCAN DFPT Γ-point phonons, permittivity and Born charges with their ground state (28 atoms, 32 k-points, 216-point k-mesh for the density and further k-points of its own for the field's response): 5.0 min on 32 vCPUs (AMD EPYC).", "pydefect, finite-size charge corrections, 11 runs: 3 to 4 s each on 4 vCPUs (AMD EPYC), summing to 36 s.", "Its runs, timed or not, include those on the perfect crystal, and any on an element, but not those behind its hull of competing phases."]}}